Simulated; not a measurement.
{"step": "CH3CH2CH2* → CH3CH2CH* + H*", "face": "Ir(111)", "about": "Part of a network of reactions for the thermal atomic layer deposition of Ir on itself. The slab was cut from the crystal at rev-vdW-DF2's lattice (a = 3.859 Å), and is 11.1 Å thick, with its lowest 67% of atoms held. In rev-vdW-DF2's tests of this slab with Cl, CO and an adatom, a finer k-mesh than the energies' moved an energy of adsorption by up to 0.02 eV (1.0%), a wider cell (where the site was the same) by 0.05 eV (2.3%), and more held layers by 0.06 eV (2.9%), where the percentages are of those energies' mean size.", "method": "Plane-wave PAW DFT in our DFT code. rev-vdW-DF2 made the structures and vibrations, from starts that learned potentials proposed, and r²SCAN+rVV10, optB88-vdW and RPBE are single points on those structures. optB88-vdW is close kin to rev-vdW-DF2, so their agreement shows little, and RPBE has no dispersion, so it binds large fragments too weakly. A star marks what is adsorbed. Each fragment is alone in its cell on a clean face, where a film that grows is crowded and rough. Energies are electronic, with no zero-point energy unless they say so. The slab is Ir96, with its lowest 64 atoms held, in a cell of 1.03 nm² by 30 Å, with a dipole correction. Its k-mesh is 2×2 shifted for structures and 3×3 shifted for energies, which are extrapolated from a Gaussian smearing of 0.2 eV. Each energy had a search for lower electronic states. rev-vdW-DF2's also tested for a magnet, and the other methods have spin only where it found one. Wavenumbers are with the slab held still, so by the reduced mass the stretch of a bond to one of its atoms is too low, by up to about half where that atom is much the lighter. Reactants and products are each at their lowest found, and apart, from runs that aren't among those timed here. Atoms count as bonded within 1.22 times the sum of their covalent radii plus 0.1 Å, and hollows of different stacking aren't told apart.", "search": "The learned potential PET-MAD began 18 scans and 40 guesses with the bonds half made, and refined the lowest, which it also tried at 24 other places. Another learned potential climbed from 32 copies of the lowest tops. DFT tried 2 of the lowest paths, and a lower one may exist. Moves between sites and conformers are taken to be faster than the step. One calculator jumped between all these structures, which is the likely cause of any warning on its trajectory's energy.", "known_errors": ["Against 15 barriers of small molecules on Ru, Rh, Ir and NiAl, derived from measurements (three are those of functionals that match molecular beams, one of them RPBE), the mean absolute error was 0.41 eV (46% of the mean size) in rev-vdW-DF2, 0.50 (55%) in r²SCAN+rVV10, 0.35 (39%) in optB88-vdW and 0.16 (18%) in RPBE. On average rev-vdW-DF2 put the 7 from the gas 0.56 eV (77%) too low, the 5 splittings on the surface 0.29 eV (31%) too low and the 3 recombinations 0.28 eV (22%) too high. In rev-vdW-DF2, 29 differences between them of over 0.2 eV (0.87 on average) were 58% off, and 86% had the right sign. So rev-vdW-DF2 missed our pass mark (0.2 eV and 25%, with differences under 50% off and 85% right in sign). RPBE met it. Trends between faces are barely tested. No measured case had a halogen, a precursor or a large ligand, or was on Mo or a silicide.", "A random 162 steps were searched again on PET-MAD alone, about three times as hard and from another seed. In rev-vdW-DF2 its top was over 0.1 eV lower (about 14% of a typical barrier) in 24, and that much higher in 11. Only 10 of the lower ones were converged saddles that lead to the products, and those were at most 0.5 eV lower.", "As a test of the program alone, VASP made r²SCAN+rVV10 single points on the same structures for 1099 steps of smaller fragments without spin. Its barriers differed from our DFT code's by a mean 0.004 eV (0.6% of their mean size), and by at most 0.03."], "outcome": "The top is a saddle that was converged on DFT's forces, with a negative curvature along its mode. DFT relaxations from its two sides gave the structures before and after it. Those could stop at 0.05 eV/Å, so either may be a shelf and no true minimum.", "top_above_the_reactants_eV": {"rev-vdW-DF2": 0.27, "r²SCAN+rVV10": 0.2, "optB88-vdW": 0.39, "RPBE": 0.31, "range": "0.19 eV, 65% of their mean size (0.19 eV without RPBE)"}, "reaction_energy_eV": {"rev-vdW-DF2": -0.23, "r²SCAN+rVV10": -0.32, "optB88-vdW": -0.14, "RPBE": -0.13, "range": "0.19 eV, 93% of their mean size (0.18 eV without RPBE)", "signs": "agree"}, "rates": {"about": "By transition-state theory, at kT/h over the highest in free energy of the top and the two sides, with no tunnelling, diffusion or count of equivalent paths. Where two fragments meet, a constant is per site, and is to be multiplied by both coverages. The adsorbate's atoms vibrate harmonically on a rigid slab, with imaginary modes and those under 50 cm⁻¹ raised to that, which understates the entropy of what is loosely bound.", "°C": [200, 300, 400], "forward": {"rev-vdW-DF2_zero_point_change_to_the_top_eV": -0.11, "rev-vdW-DF2_prefactor_over_the_top_at_300_°C_per_s": "4.9e+12", "log10_rate_constant_per_s": {"rev-vdW-DF2": [10.9, 11.3, 11.5], "r²SCAN+rVV10": [11.6, 11.9, 12.0], "optB88-vdW": [9.7, 10.2, 10.7], "RPBE": [10.5, 11.0, 11.3], "range": [1.9, 1.7, 1.3], "range_without_RPBE": [1.9, 1.7, 1.3]}}, "backward": {"rev-vdW-DF2_zero_point_change_to_the_top_eV": 0.01, "rev-vdW-DF2_prefactor_over_the_top_at_300_°C_per_s": "9.0e+12", "log10_rate_constant_per_s": {"rev-vdW-DF2": [7.5, 8.5, 9.1], "r²SCAN+rVV10": [7.3, 8.3, 9.0], "optB88-vdW": [7.3, 8.3, 9.0], "RPBE": [8.2, 9.0, 9.6], "range": [0.9, 0.7, 0.6], "range_without_RPBE": [0.2, 0.2, 0.1]}}}, "in_rev-vdW-DF2": {"apart": {"CH3CH2CH2*": "C to 1 Ir", "CH3CH2CH*": "C to 2 Ir", "H*": "H to 1 Ir"}, "along_the_path": {"before": {"eV_against_the_top_on_the_structures_mesh": -0.08, "parting_C1–H3_Å": 1.2, "bonded": "C to 1 Ir; H to 1 Ir"}, "top": {"eV_against_the_top_on_the_structures_mesh": 0.0, "parting_C1–H3_Å": 1.48, "bonded": "C to 2 Ir; H to 1 Ir"}, "after": {"eV_against_the_top_on_the_structures_mesh": -0.42, "parting_C1–H3_Å": 2.82, "bonded": "C to 2 Ir; H to 2 Ir"}}, "at_the_top": {"bonds_to_the_slab_Å": {"C1–Ir(s)": [2.09, 2.25], "H3–Ir(s)": [1.66]}, "own_bonds_Å": {"C1–C4": 1.52, "C4–C7": 1.53}, "bader_charge_e": -0.05, "bader_charges_e": {"C1": -0.21, "C4": 0.05, "C7": 0.02}, "work_function_eV": {"clean": 5.75, "with_it": 4.96}, "d_band_centre_of_the_bonded_atoms_when_clean_eV": -2.13, "largest_move_of_a_slab_atom_Å": 0.14, "wavenumbers_cm-1": "636i 55 88 137 214 240 267 378 524 624 753 885 981 1006 1044 1052 1194 1235 1275 1354 1365 1439 1442 1974 2666 2929 2938 2939 2997 3017", "structure_Å": "C1 0.00 0.00 1.82; H2 -0.87 -0.39 2.37; H3 0.61 -1.35 1.79; C4 0.99 0.67 2.76; H5 0.47 1.54 3.19; H6 1.86 1.09 2.20; C7 1.53 -0.26 3.85; H8 2.13 -1.07 3.41; H9 2.17 0.30 4.55; H10 0.70 -0.71 4.43; Ir(s) 0.70 -1.32 0.14; Ir(s) -0.65 1.03 0.12"}}, "run_times": ["a search for a fragment's poses with the learned potential PET-MAD (106 atoms): 298 s on 16 vCPUs (AMD EPYC).", "a search for a step's saddles with the learned potential PET-MAD (106 atoms): 1,069 s on 16 vCPUs (AMD EPYC).", "rev-vdW-DF2 search for a saddle and its ends in our DFT code, with the learned potential PET-MAD choosing the steps (106 atoms): 708 s on 16 vCPUs (AMD EPYC).", "rev-vdW-DF2 relaxation of a slab in our DFT code (96 atoms): 58 s on 16 vCPUs (AMD EPYC).", "rev-vdW-DF2 single point on a slab in our DFT code, with a search for lower electronic states, 3 runs (96 to 106 atoms): 37 to 551 s each on 16 vCPUs (AMD EPYC).", "r²SCAN+rVV10 single point on a slab in our DFT code, with a search for lower electronic states, 2 runs (96 to 106 atoms): 276 to 351 s each on 16 vCPUs (AMD EPYC).", "optB88-vdW single point on a slab in our DFT code, with a search for lower electronic states, 2 runs (96 to 106 atoms): 70 to 111 s each on 16 vCPUs (AMD EPYC).", "RPBE single point on a slab in our DFT code, with a search for lower electronic states, 2 runs (96 to 106 atoms): 52 to 77 s each on 16 vCPUs (AMD EPYC).", "searches for saddles and their ends with a learned potential, and not DFT (106 atoms): 15 s on one shared H100.", "rev-vdW-DF2 force constants of an adsorbate by finite differences in our DFT code, 2 runs (106 atoms): 732 to 762 s each on 16 vCPUs (AMD EPYC)."]}